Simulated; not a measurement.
{"formula": "Cs2LiCrO4", "space_group": "Cc", "property": "effective masses", "method": {"name": "r²SCAN+U without spin–orbit coupling or phonons, as the bare bands' conductivity masses, averaged over each edge's carriers at 300 K", "program": "The DFT code and BoltzTraP2 26.3.1"}, "notes": ["A carrier's mass is the harmonic mean over directions.", "The distance to the next band is the least at one k-point, among the states within 0.1 eV of the edge.", "A density-of-states mass is that of one band with both spins which would hold as many carriers.", "The moments are held in their order, which a real crystal may have lost at 300 K. Another order, even of nearly the same energy, can halve or double a heavy mass.", "Values are capped at 50 mₑ. A heavier mass is only rough, and the interpolation's noise can make it far too light.", "These masses can depend strongly on the U, and with the same U two codes differed by a quarter in one of our tests. Real carriers in such a crystal may hop as small polarons, which are left out.", "Coordinates of k are in the reciprocal axes of the conventional cell.", "The remaining notes are on the crystal's structure and ground state.", "r²SCAN+U can choose the wrong magnetic order, or give one to a crystal that really has none.", "With a U, an order of the d orbitals can distort a crystal far more than it really does."], "caution": "Some of these results are doubtful; see the notes after them.", "structure": {"cell": {"a": 6.016, "b": 12.147, "c": 8.194, "beta": 91.28}, "sites": [["Cs", "4a", 0, 0.0719, 0], ["Cs", "4a", 0.0087, 0.3933, 0.1385], ["Li", "4a", 0.0051, 0.2069, 0.4165], ["Cr", "4a", 0.0061, 0.2998, 0.6981], ["O", "4a", 0.0012, 0.3611, 0.51], ["O", "4a", 0.0099, 0.1624, 0.6494], ["O", "4a", 0.2418, 0.34, 0.7982], ["O", "4a", 0.2707, 0.1739, 0.3006]], "relaxed_in": "r²SCAN+U (U = 1 eV on Cr)", "starting_structure": "a guess, made by putting other elements into another crystal's structure, and relaxing or resizing it with learned potentials"}, "values": {"electron_mass_mₑ": 20, "electron_masses_by_direction_mₑ": {"at 2° from a": 8.2, "at 2° from the normal to the ab plane": "over 50", "along b": "over 50"}, "electron_density_of_states_mass_mₑ": 14, "effective_density_of_conduction_states_at_300_K_per_cm3": 1.3e+21, "conduction_bottom_at": "zone-boundary point k = (0.5, 0.5, 0)", "distance_to_the_next_conduction_band_of_its_spin_eV": 0.0, "distance_to_the_conduction_bottom_of_the_other_spin_eV": 0.8, "hole_mass_mₑ": 21, "hole_masses_by_direction_mₑ": {"at 25° from a": 11, "at 11° from [101]": 23, "along b": "over 50"}, "hole_density_of_states_mass_mₑ": 11, "effective_density_of_valence_states_at_300_K_per_cm3": 9.3e+20, "valence_top_at": "zone-boundary point k = (0.5, 0.5, −0.5)", "distance_to_the_next_valence_band_of_its_spin_eV": 0.0, "distance_to_the_valence_top_of_the_other_spin_eV": 2.39}, "ground_state": {"method": "r²SCAN+U", "program": "dft", "energy_above_hull_meV_per_atom": 0, "magnetic_order": "ferromagnetic", "kind_of_order_is_decided_in_this_method": false}, "notes_on_the_results": {"notes": ["The conduction band comes within 0.02 eV of its bottom at the zone-boundary point k = (0.5, 0.5, −0.5) too.", "Electrons, whose edge lies at the zone-boundary point k = (0.5, 0.5, 0): 8.20 mₑ at 2° from a, 74 at 2° from the normal to the ab plane and 87 along b, with a harmonic mean of 20.4. Their band comes within 0.02 eV of that edge at the zone-boundary point k = (0.5, 0.5, −0.5), where the gap counts as direct. Their density-of-states mass, that of one band with both spins which would hold as many carriers as all their valleys do, is 14.1 mₑ. At the edge's own wavevector, the next band of its spin lies 0.05 eV higher. Among the states within 0.1 eV of the edge, that vertical distance falls to zero. The other spin's edge lies about 0.80 eV higher.", "Holes, whose edge lies at the zone-boundary point k = (0.5, 0.5, −0.5): 10.6 mₑ at 25° from a, 23.4 at 11° from [101] and 130 along b, with a harmonic mean of 20.7. Their density-of-states mass, that of one band with both spins which would hold as many carriers as all their valleys do, is 11.1 mₑ. At the edge's own wavevector, the next band of its spin lies 0.05 eV lower. Among the states within 0.1 eV of the edge, that vertical distance falls to zero. The other spin's edge lies about 2.39 eV lower.", "HSE06 puts a band edge in another valley, so the masses may differ from these.", "The gap of these bands, 0.72 eV, is well under HSE06's, 2.47, but HSE06 can overstate the gaps of such compounds, so either may be the nearer.", "The remaining notes are on the crystal's structure and ground state.", "The crystal's relaxation began in space group Cmc2_1 with 16 atoms in the primitive cell, and didn't keep that symmetry.", "The magnetic order is undecided, since the lowest states are too close to rank with confidence.", "In our tests on oxides of tetravalent or pentavalent Cr, so narrow a gap in r²SCAN with a U was typically a quarter of HSE06's. So it may be several times too narrow, though the only one that we could set against measurement was too wide."], "on_the_method": {"known_error": "We have no test on magnets or on bands as narrow as its electrons' and holes', whose masses depend strongly on the functional and the U, and whose real carriers often hop as small polarons."}}, "run_times": {"this_property": ["r²SCAN+U single point with band energies, 5 runs (16 atoms, 144 k-points, spin-polarised): from 50 s to 1.9 min (both of those: bands at 320 k-points) on 16 vCPUs, summing to 5.5 min.", "BoltzTraP2, band interpolation and Boltzmann transport (16 atoms, 4 bands, 216 irreducible k-points): 4 s on 4 vCPUs (Intel Xeon).", "Together these used 87 vCPU-minutes."]}}